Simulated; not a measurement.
{"step": "CH2OH* → HCHO* + H*", "face": "Mo(111)", "about": "Part of a network of reactions for the thermal atomic layer deposition of Mo on itself. The slab was cut from the crystal at rev-vdW-DF2's lattice (a = 3.149 Å), and is 9.7 Å thick, with its lowest 50% of atoms held. In rev-vdW-DF2 its surface energy is 8% above that of the lowest face that was tried, (110). In rev-vdW-DF2's tests of this slab with Cl, CO and an adatom, a finer k-mesh than the energies' moved an energy of adsorption by up to 0.03 eV (1.5%), a wider cell (where the site was the same) by 0.010 eV (0.6%), and more held layers by 0.06 eV (3.7%), where the percentages are of those energies' mean size.", "method": "Plane-wave PAW DFT in our DFT code. rev-vdW-DF2 made the structures and vibrations, from starts that learned potentials proposed, and r²SCAN+rVV10, optB88-vdW and RPBE are single points on those structures. optB88-vdW is close kin to rev-vdW-DF2, so their agreement shows little, and RPBE has no dispersion, so it binds large fragments too weakly. A star marks what is adsorbed. Each fragment is alone in its cell on a clean face, where a film that grows is crowded and rough. Energies are electronic, with no zero-point energy unless they say so. The slab is Mo84, with its lowest 42 atoms held, in a cell of 1.20 nm² by 25 Å, with a dipole correction. Its k-mesh is 2×2 shifted for structures and 3×3 shifted for energies, which are extrapolated from a Gaussian smearing of 0.2 eV. Each energy had a search for lower electronic states. rev-vdW-DF2's also tested for a magnet, and the other methods have spin only where it found one. Wavenumbers are with the slab held still, so by the reduced mass the stretch of a bond to one of its atoms is too low, by up to about half where that atom is much the lighter. Reactants and products are each at their lowest found, and apart, from runs that aren't among those timed here. Atoms count as bonded within 1.22 times the sum of their covalent radii plus 0.1 Å, and hollows of different stacking aren't told apart.", "search": "The learned potential PET-MAD began 18 scans and 40 guesses with the bonds half made, and refined the lowest, which it also tried at 24 other places. Another learned potential climbed from 32 copies of the lowest tops. DFT tried 2 of the lowest paths, and a lower one may exist. Moves between sites and conformers are taken to be faster than the step. One calculator jumped between all these structures, which is the likely cause of any warning on its trajectory's energy.", "known_errors": ["Against 15 barriers of small molecules on Ru, Rh, Ir and NiAl, derived from measurements (three are those of functionals that match molecular beams, one of them RPBE), the mean absolute error was 0.41 eV (46% of the mean size) in rev-vdW-DF2, 0.50 (55%) in r²SCAN+rVV10, 0.35 (39%) in optB88-vdW and 0.16 (18%) in RPBE. On average rev-vdW-DF2 put the 7 from the gas 0.56 eV (77%) too low, the 5 splittings on the surface 0.29 eV (31%) too low and the 3 recombinations 0.28 eV (22%) too high. In rev-vdW-DF2, 29 differences between them of over 0.2 eV (0.87 on average) were 58% off, and 86% had the right sign. So rev-vdW-DF2 missed our pass mark (0.2 eV and 25%, with differences under 50% off and 85% right in sign). RPBE met it. Trends between faces are barely tested. No measured case had a halogen, a precursor or a large ligand, or was on Mo or a silicide.", "A random 162 steps were searched again on PET-MAD alone, about three times as hard and from another seed. In rev-vdW-DF2 its top was over 0.1 eV lower (about 14% of a typical barrier) in 24, and that much higher in 11. Only 10 of the lower ones were converged saddles that lead to the products, and those were at most 0.5 eV lower.", "As a test of the program alone, VASP made r²SCAN+rVV10 single points on the same structures for 1099 steps of smaller fragments without spin. Its barriers differed from our DFT code's by a mean 0.004 eV (0.6% of their mean size), and by at most 0.03."], "outcome": "The top is a saddle that was converged on DFT's forces, with a negative curvature along its mode. DFT relaxations from its two sides gave the structures before and after it. Those could stop at 0.05 eV/Å, so either may be a shelf and no true minimum.", "top_above_the_reactants_eV": {"rev-vdW-DF2": 0.44, "r²SCAN+rVV10": 0.5, "optB88-vdW": 0.49, "RPBE": 0.5, "range": "0.06 eV, 12% of their mean size (0.06 eV without RPBE)"}, "reaction_energy_eV": {"rev-vdW-DF2": -0.92, "r²SCAN+rVV10": -0.98, "optB88-vdW": -0.96, "RPBE": -0.88, "range": "0.10 eV, 11% of their mean size (0.06 eV without RPBE)", "signs": "agree"}, "rates": {"about": "By transition-state theory, at kT/h over the highest in free energy of the top and the two sides, with no tunnelling, diffusion or count of equivalent paths. Where two fragments meet, a constant is per site, and is to be multiplied by both coverages. The adsorbate's atoms vibrate harmonically on a rigid slab, with imaginary modes and those under 50 cm⁻¹ raised to that, which understates the entropy of what is loosely bound.", "°C": [200, 300, 400], "forward": {"rev-vdW-DF2_zero_point_change_to_the_top_eV": -0.2, "rev-vdW-DF2_prefactor_over_the_top_at_300_°C_per_s": "5.9e+12", "log10_rate_constant_per_s": {"rev-vdW-DF2": [10.2, 10.7, 11.1], "r²SCAN+rVV10": [9.6, 10.2, 10.6], "optB88-vdW": [9.6, 10.2, 10.7], "RPBE": [9.5, 10.1, 10.6], "range": [0.7, 0.6, 0.5], "range_without_RPBE": [0.6, 0.5, 0.5]}}, "backward": {"rev-vdW-DF2_zero_point_change_to_the_top_eV": -0.08, "rev-vdW-DF2_prefactor_over_the_top_at_300_°C_per_s": "6.3e+12", "log10_rate_constant_per_s": {"rev-vdW-DF2": [-0.9, 1.5, 3.2], "r²SCAN+rVV10": [-2.2, 0.4, 2.3], "optB88-vdW": [-1.9, 0.7, 2.5], "RPBE": [-1.2, 1.3, 3.0], "range": [1.3, 1.1, 0.9], "range_without_RPBE": [1.3, 1.1, 0.9]}}}, "in_rev-vdW-DF2": {"apart": {"CH2OH*": "C to 2 Mo; O to 1 Mo", "HCHO*": "C to 2 Mo; O to 2 Mo", "H*": "H to 2 Mo"}, "along_the_path": {"before": {"eV_against_the_top_on_the_structures_mesh": -0.43, "parting_O4–H5_Å": 1.0, "bonded": "C to 2 Mo; O to 1 Mo"}, "top": {"eV_against_the_top_on_the_structures_mesh": 0.0, "parting_O4–H5_Å": 1.34, "bonded": "C to 2 Mo; H to 1 Mo (×2); O to 1 Mo"}, "after": {"eV_against_the_top_on_the_structures_mesh": -1.14, "parting_O4–H5_Å": 2.78, "bonded": "C to 2 Mo; O to 1 Mo; H to 3 Mo"}}, "at_the_top": {"bonds_to_the_slab_Å": {"C1–Mo(s)": [2.29, 2.51], "H3–Mo(s)": [2.09], "O4–Mo(s)": [2.11], "H5–Mo(s)": [2.12]}, "own_bonds_Å": {"C1–H2": 1.1, "C1–H3": 1.15, "C1–O4": 1.44}, "bader_charge_e": -0.88, "bader_charges_e": {"C1": 0.08, "H2": 0.03, "H3": -0.07, "O4": -1.0, "H5": 0.08}, "work_function_eV": {"clean": 4.27, "with_it": 4.3}, "d_band_centre_of_the_bonded_atoms_when_clean_eV": -0.13, "largest_move_of_a_slab_atom_Å": 0.09, "wavenumbers_cm-1": "1334i 139 191 252 378 419 527 773 861 880 1107 1227 1369 2409 2924", "structure_Å": "C1 0.00 0.00 1.44; H2 0.16 -0.82 2.16; H3 0.73 0.80 1.83; O4 -1.32 0.52 1.66; H5 -1.55 1.45 0.72; Mo(s) 0.15 -0.89 -0.66; Mo(s) 1.78 1.10 0.05; Mo(s) -2.40 -0.38 0.08"}}, "run_times": ["a search for a fragment's poses with the learned potential PET-MAD (89 atoms): 206 s on 16 vCPUs (Intel Xeon).", "a search for a step's saddles with the learned potential PET-MAD (89 atoms): 501 s on 16 vCPUs (Intel Xeon).", "rev-vdW-DF2 search for a saddle and its ends in our DFT code, with the learned potential PET-MAD choosing the steps (89 atoms): 2,229 s on 16 vCPUs (Intel Xeon).", "rev-vdW-DF2 relaxation of a slab in our DFT code (84 atoms): 71 s on 16 vCPUs (Intel Xeon).", "rev-vdW-DF2 single point on a slab in our DFT code, with a search for lower electronic states, 3 runs (84 to 89 atoms): 55 to 929 s each on 16 vCPUs (AMD EPYC, Intel Xeon).", "r²SCAN+rVV10 single point on a slab in our DFT code, with a search for lower electronic states, 2 runs (84 to 89 atoms): 183 to 475 s each on 16 vCPUs (AMD EPYC, Intel Xeon).", "optB88-vdW single point on a slab in our DFT code, with a search for lower electronic states, 2 runs (84 to 89 atoms): 81 to 385 s each on 16 vCPUs (Intel Xeon).", "RPBE single point on a slab in our DFT code, with a search for lower electronic states, 2 runs (84 to 89 atoms): 168 to 473 s each on 16 vCPUs (Intel Xeon).", "searches for saddles and their ends with a learned potential, and not DFT (89 atoms): 15 s on one shared H100.", "rev-vdW-DF2 force constants of an adsorbate by finite differences in our DFT code (89 atoms): 1,869 s on 16 vCPUs (Intel Xeon)."]}